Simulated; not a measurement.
{"subject": "Segregation of Cl to the coincidence interface of Rh(111) with Al-terminated α-Al2O3(0001)", "series": ["Guests at the coincidence interface of Rh(111) with Al-terminated α-Al2O3(0001), in which the guest changes", "Cl at the interfaces of Rh (fcc), in which the other material or the faces that meet changes"], "method": "Plane-wave PAW r²SCAN, at a cutoff of 540 eV, with no spin–orbit coupling, zero-point energy or entropy. The periodic cell has 164 sites and one guest for every 0.75 nm² of the interface, 9.3 Å from its images. Its size is fixed, and its second interface, whose atoms are held, is 15.2 Å away across the Rh. The learned potential PET-MAD proposed forms at the interface from 46 starts. r²SCAN relaxed 5 of those forms, mostly the likeliest to be lowest. The perfect crystal, in a cell of 108 sites, was searched likewise. The starts had the guest both on sites and in holes, and an atom that it replaces goes to the perfect crystal. A guest beside a vacancy wasn't tried, and a large one may lie lower there. Nor was it tried on the sites of the Al2O3 or inside that, where it may lie lower. Relaxations ran to 0.015 eV/Å, looser than the program's default, on 6 k-points with a Gaussian smearing of 0.25 eV. Each energy is a single point on 33 k-points, at a smearing of 0.15 eV, with a search for lower electronic states, extrapolated to no smearing. In those the program solves a few k-points and interpolates to the rest, which isn't its default, and the search's trials take a coarser mesh. The other cells' meshes are about as dense. The other methods are such single points on r²SCAN's lowest structures, scaled to their own volume of Rh: PBEsol (510 eV, lengths × 0.9943) and RPBE (510 eV, lengths × 1.0142). Neighbours are an element's atoms up to 1.25 times as far as its nearest. A Bader charge is left out where the program warned that the basins are ill-defined. A segregation energy is a form's energy less that of the guest's lowest form in the perfect crystal, so a negative one means that the interface binds it. Whether the guest would dissolve or precipitate isn't tested.", "known_errors": "In our tests on 6 cases at interfaces, twice the area moved the lowest segregation energy by 0.04 eV on average (8% of the mean size, and at most 0.11 eV), and the change in the work of separation by 0.07 eV on average (8% of the mean size, and at most 0.18 eV). Harder searches on other potentials found a form over 0.05 eV lower, in the bulk or at the interface, in none of 20 random cases, and on the faces in 4 of 20. None of those tests had a compound wire or SiO2. ", "lab_check": "Too few measurements could be compared to pass or fail our segregation energies at interfaces. Against the only one, a loosely measured enthalpy at Al's interface with Al₂O₃, r²SCAN bound the guest too weakly, by 57% of the measured size.", "clean_interface": {"method": "r²SCAN", "surface_cells_of_wire_and_partner": [3, 1], "angle_between_their_shortest_lattice_vectors_deg": 30.0, "wire_strain_percent": 0, "partner_principal_strains_percent": [-2.2, -2.2], "wire_thickness_A": 15.2, "partner_thickness_A": 9.7, "wire_atoms_in_a_full_layer": 12, "wire_atoms_added_at_the_interface": 0, "wires_outer_layers": [{"atoms": 12, "spacing_from_the_partners_first_layer_A": 1.94}], "pairs_across_the_interface": {"Rh-Al": {"shortest_A": 2.54, "within_3.16_A": {"pairs_per_nm2": 16.0, "mean_A": 2.54}}, "Rh-O": {"shortest_A": 2.33, "within_2.5_A": {"pairs_per_nm2": 16.0, "mean_A": 2.33}}}, "work_of_separation_J_m2": 1.43, "work_of_parting_one_layer_within_the_wire_J_m2": 4.7, "found_by": "learned potentials' searches over translations and the number of the wire's atoms, with the lowest forms relaxed in r²SCAN. The orientation and termination were chosen, and the interface was kept sharp.", "works_between_the_materials": "They're of this form in a slab with the oxide's far face bare, since a second interface raises them."}, "doubts": ["Some of these results are doubtful; see the notes after them."], "in_the_perfect_crystal": [{"form": "in place of Rh", "r²SCAN": {"site_without_the_guest": {"neighbours": "12 Rh at a mean 2.69 Å", "Voronoi_volume_A3": 13.7}, "guest_off_that_site_A": 0.48, "guest_to_neighbours_A": {"Rh": [2.37, 2.38, 2.42, 2.72, 2.73, 2.77, 2.79, 2.83, 2.83]}, "guest_Voronoi_volume_A3": 14.3, "largest_move_of_the_host_A": 0.08, "guest_Bader_charge_e": -0.4, "guest_Hirshfeld_moment_muB": 0.0}, "PBEsol": {"guest_Hirshfeld_moment_muB": 0.0}, "RPBE": {"guest_Hirshfeld_moment_muB": 0.0}}], "structure": {"about": "The lowest form at the interface, relaxed in r²SCAN, in Å, from the guest outwards. The interface is normal to z.", "cell": [[8.062, 4.655, 0.0], [-8.062, 4.655, 0.0], [0.0, 0.0, 24.9]], "atoms": "Cl 0.00 0.00 0.00; Rh 2.32 0.26 0.21; Rh 0.85 -2.21 0.20; Rh 0.90 0.98 -2.06; Rh -0.46 -1.38 -2.06; Rh 0.83 2.53 0.20; O -0.39 0.10 2.65; Rh -1.83 -2.07 0.19; Al -1.74 0.93 2.08; Rh -1.84 0.99 -2.01; Rh -1.80 2.63 0.18; Rh -3.23 0.15 0.18; Rh 2.25 -1.37 -2.00; Al 2.26 -1.37 2.16; O 0.79 -2.16 2.52; O 2.28 0.30 2.53; O 0.78 2.47 2.52; O -1.75 -2.02 2.51; Al 0.89 0.96 3.52; Rh -0.46 3.29 -2.00; Rh -3.14 -1.35 -1.99; O -1.74 2.61 2.50; Al -0.44 -1.35 3.78; O -3.23 0.15 2.50; Rh 3.59 0.97 -2.02; Rh 3.67 -2.18 0.18; Rh 0.89 -3.70 -2.01; Rh 0.90 -0.59 -4.20; Rh 3.65 2.48 0.18; Rh 2.24 3.30 -1.98; Al 2.24 3.28 2.15; Rh -0.45 1.75 -4.19; Rh -1.80 -0.58 -4.19; O 0.92 -0.49 4.72; Rh 4.87 0.17 0.19; Al -3.12 -1.36 3.49; O 3.69 -2.24 2.52; Al -0.43 3.28 3.76; Rh -4.49 0.97 -2.01; O -0.34 1.70 4.72; Rh 2.24 1.75 -4.18; O 3.68 2.42 2.52; Rh -0.45 -2.91 -4.18; O -1.89 -0.65 4.72; Al 0.91 -3.69 3.50; Al 3.59 0.96 3.76; O 2.17 1.70 4.69; O 4.82 0.15 2.52; Rh 4.92 -1.36 -2.00; Rh -3.14 1.75 -4.19; Rh 3.58 -0.58 -4.18; O -0.36 -2.97 4.69; Rh 2.23 -2.91 -4.18; Rh -5.84 0.27 0.20; Rh 0.89 4.07 -4.18; Al -4.46 0.96 3.75; O -3.11 1.83 4.68; O 2.17 -2.96 4.68; Al -1.78 0.96 5.62; O 3.68 -0.65 4.68; Rh -4.48 -0.58 -4.18; Al 4.95 -1.38 3.49; Al 2.26 -1.37 5.63; Al 0.91 0.96 6.11; O -3.12 -2.83 4.68; O -5.78 0.30 2.52; Rh -0.45 0.19 -6.39; O -4.39 -0.64 4.67; Rh 6.27 0.97 -1.98; Rh 4.93 1.75 -4.18; Al 6.28 0.96 2.14; Rh 2.24 0.19 -6.38; Rh 0.90 -2.14 -6.39; Al 2.25 3.29 5.62; Rh 0.90 2.52 -6.38; O -0.54 0.22 6.90; Rh -1.79 -2.14 -6.38; Al -3.12 -1.36 6.10; Rh -1.79 2.52 -6.38; Rh -3.14 0.19 -6.38; Al 0.91 -3.69 6.10; O 2.28 0.08 6.90; O 0.99 -2.07 6.90; O 1.00 2.59 6.90; O -1.76 -2.25 6.89; O -1.76 2.41 6.89; O -3.04 0.26 6.90; Rh 6.27 -0.58 -4.18; Rh 3.59 -2.14 -6.37; Rh 7.69 0.15 0.18; Rh 3.58 2.52 -6.38; O 6.20 -0.64 4.67; Al 4.94 -1.37 6.10; O 3.49 -2.10 6.89; Rh 4.93 0.19 -6.38; Al -0.44 -1.36 7.95; O 7.71 0.10 2.52; O 3.50 2.55 6.89; Al -1.78 0.96 8.20; Al 6.28 0.96 5.62; O 5.02 0.26 6.89; O -7.15 -0.49 4.68; Al -0.44 3.29 7.95; Al 2.25 -1.36 8.20; Rh -5.82 0.19 -6.38; Rh 0.90 0.97 -8.57; Rh -0.44 -1.36 -8.59; Al 3.60 0.96 7.95; Rh -1.79 0.97 -8.59; Rh 2.24 -1.36 -8.59; O -5.79 0.08 6.89; Al 2.25 3.29 8.20; O 0.87 -0.65 9.07; Al -4.47 0.96 7.95; Rh -0.44 3.29 -8.59; Rh -3.13 -1.36 -8.57; O -1.70 -0.59 9.07; O -0.47 1.81 9.07; Rh 3.59 0.97 -8.59; Rh 0.90 -3.69 -8.57; Rh 2.24 3.29 -8.59; O -0.47 -2.85 9.07; O 2.33 1.74 9.07; Rh -4.47 0.97 -8.59; O -3.16 1.68 9.07; Al 0.91 0.97 9.66; O 3.56 -0.52 9.07; O 2.33 -2.92 9.07; Rh 7.62 0.19 -6.38; O 0.87 4.00 9.07; Rh 4.93 -1.36 -8.57; O -4.50 -0.52 9.07; O 7.52 0.22 6.89; Al -3.12 -1.36 9.66; Al 6.28 0.96 8.20; Al 0.91 -3.69 9.66; O 4.90 1.68 9.07; Rh 6.28 0.97 -8.59; Rh 0.90 -0.57 -10.76; Rh -0.43 1.73 -10.76; Rh -1.80 -0.59 -10.76; Al 4.94 -1.36 9.66; O 6.36 -0.59 9.07; Rh 2.24 1.74 -10.76; Rh -0.43 -2.92 -10.76; Rh -3.13 1.75 -10.76; Rh 3.60 -0.59 -10.76; Rh 2.23 -2.92 -10.76; Rh 0.90 4.08 -10.76; Rh -4.46 -0.59 -10.76; Rh 4.94 1.75 -10.76; Rh -0.45 0.18 11.98; Rh 2.26 0.19 11.98; Rh 0.91 -2.13 11.98; Rh 0.91 2.53 11.98; Rh -1.77 -2.14 11.98; Rh -1.77 2.51 11.98; Rh -3.13 0.20 11.98; Rh 6.27 -0.59 -10.76; Rh 3.59 -2.15 11.98; Rh 3.59 2.51 11.98; Rh 4.94 0.20 11.98; Rh -5.80 0.18 11.98; Rh 7.62 0.18 11.98"}, "notes_on_the_results": {"doubts": ["In r²SCAN, at the interface, the cell without the guest is magnetic, which may be an artefact."]}, "run_times": ["relaxations with the learned potential PET-MAD, which propose the guest's sites, 3 runs (108 to 164 atoms): 111 to 810 s each on 16 vCPUs (AMD EPYC).", "r²SCAN relaxation, 11 runs (108 to 165 atoms): 141 to 1,537 s each on 8 vCPUs (AMD EPYC, Intel Xeon).", "r²SCAN single point, with a search for lower electronic states, in the DFT code, 3 runs (108 to 164 atoms): 40 to 174 s each on one H100.", "r²SCAN single point, with a search for lower electronic states, in the DFT code, 9 runs (108 to 165 atoms): 43 to 190 s each on one H200.", "PBEsol stresses of the perfect crystal, for its lattice, in the DFT code (1 atoms): 6 s on 16 vCPUs (AMD EPYC).", "PBEsol single point, with a search for lower electronic states, in the DFT code (108 atoms): 242 s on 16 vCPUs (AMD EPYC).", "PBEsol single point, with a search for lower electronic states, in the DFT code, 6 runs (108 to 165 atoms): 31 to 73 s each on one H200.", "RPBE stresses of the perfect crystal, for its lattice, in the DFT code (1 atoms): 5 s on 16 vCPUs (AMD EPYC).", "RPBE single point, with a search for lower electronic states, in the DFT code (108 atoms): 258 s on 16 vCPUs (AMD EPYC).", "RPBE single point, with a search for lower electronic states, in the DFT code, 3 runs (108 to 164 atoms): 22 to 61 s each on one H100.", "RPBE single point, with a search for lower electronic states, in the DFT code, 4 runs (164 to 165 atoms): 35 to 102 s each on one H200.", "r²SCAN relaxation, 6 runs (164 to 165 atoms): 18 to 28 s each on one H200.", "r²SCAN relaxation (164 atoms): 697 s on 16 vCPUs (AMD EPYC).", "PBEsol single point, with a search for lower electronic states, in the DFT code (164 atoms): 54 s on one H100."]}